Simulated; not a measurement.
{"fragment": "SiH3SiH2SiH2", "formula": "Si3H7", "covered_by": "Si*, 12 in the cell, or 7.6 a nm²", "face": "IrSi(011)", "about": "Part of a network of reactions for the thermal atomic layer deposition of IrSi on itself. The slab was cut from the crystal at rev-vdW-DF2's lattice (a = 5.556, b = 3.295, c = 6.265 Å), and is 7.4 Å thick, with its lowest 50% of atoms held and Si outermost. In rev-vdW-DF2 it had the lowest surface energy, by only 1 to 3%, of 38 endings of 9 low-index faces that aren't polar, each in its smallest cell, at chemical potentials midway between those of the film's equilibria with its two neighbouring solids. In rev-vdW-DF2's tests of this slab with Cl, CO and an adatom, a finer k-mesh than the energies' moved an energy of adsorption by up to 0.03 eV (1.6%), and more held layers by 0.07 eV (4.1%), where the percentages are of those energies' mean size.", "method": "Plane-wave PAW DFT in our DFT code. rev-vdW-DF2 made the structures and vibrations, from starts that learned potentials proposed, and r²SCAN+rVV10, optB88-vdW and RPBE are single points on those structures. optB88-vdW is close kin to rev-vdW-DF2, so their agreement shows little. RPBE has no dispersion, so it binds large fragments too weakly, to the slab and to each other. A star marks what is adsorbed. Energies are electronic, with no zero-point energy unless they say so. PET-MAD ran with D3 dispersion. The slab is Ir48Si48, with its lowest 48 atoms held, in a cell of 1.57 nm² by 27.5 Å, with a dipole correction. Its k-mesh is 2×2 shifted for structures and 2×2 shifted for energies, which are extrapolated from a Gaussian smearing of 0.2 eV. Each energy had a search for lower electronic states. rev-vdW-DF2's also tested for a magnet, and the other methods have spin only where it found one. In a bond or a structure the slab's atoms are marked (s) and the layer's (l), and z is from the slab's highest atom under the layer alone. Atoms count as bonded within 1.22 times the sum of their covalent radii plus 0.1 Å, and hollows of different stacking aren't told apart. Wavenumbers are with the slab held still, so by the reduced mass the stretch of a bond to one of its atoms is too low, by up to about half where that atom is much the lighter. The layer is held still too, so the stretch of a heavy atom's bond to one of its light atoms can be several times too low. The layer serves as the surface. Its atoms stay near their places in the lowest arrangement found in which all touch the slab, and none of the slab's moves by over about 1.8 Å. Each energy is taken against that layer alone. Whatever the equation names is added to the whole layer. Whether such a layer would form, or last at a process's temperature, isn't tested here.", "the_layer_alone_in_rev-vdW-DF2": {"copies_by_their_bonds": {"Si to 2 Ir and 1 Si": 8, "Si to 2 Ir": 4}, "contacts_of_bonding_length_between_copies": {"Si–Si": 12}}, "known_errors": ["Against 9 binding energies of H, O and small molecules on Ru, Rh and Ir, derived from measurements, the mean absolute error was 0.33 eV (29% of the mean size) in rev-vdW-DF2, 0.49 (43%) in r²SCAN+rVV10, 0.33 (29%) in optB88-vdW and 0.29 (25%) in RPBE. In rev-vdW-DF2, all of them were too strong. RPBE's error is mostly that of NH₃ and two alkanes, which it binds too weakly or not at all. In rev-vdW-DF2, 7 differences between them of over 0.2 eV (0.61 on average) were 25% off, and 100% had the right sign. So rev-vdW-DF2 missed our pass mark (0.2 eV and 25%, with differences under 50% off and 85% right in sign). Trends between faces are barely tested. No measured case had a halogen, a precursor or a large ligand, or was on Mo or a compound.", "That check is of clean faces. Among spectators only two values were checked, water's binding among O on Ru and CO's barrier to burning among O on Rh (with 0.44 of a layer, against the measured 0.5), and the mean absolute error was 0.18 eV (20% of the mean size) in rev-vdW-DF2, 0.33 (37%) in r²SCAN+rVV10, 0.18 (21%) in optB88-vdW and 0.27 (30%) in RPBE. These are too few for a pass.", "A lower arrangement may exist. A fragment that is no step's reactant has seldom had such a start.", "Of 161 random states and tops on covered faces, a search twice as long from another seed found one lower by over 0.1 eV for 29 (18%), by 1.12 eV at most, and only a higher one for 25. It found one for 1 of the 2 that had none.", "In 14 random cases with no spin in the narrower cells, VASP's r²SCAN+rVV10 gave the saddles' heights over their two ends within 0.008 eV of this program's on average (1.0% of their mean size), and 0.04 eV at worst."], "search": "The learned potential PET-MAD relaxed 112 starts, and then 64 changes to the lowest. Another learned potential relaxed the lowest again, with more starts. DFT relaxed 5 of the proposed structures.", "reaction": "3 SiH4(g) → SiH3SiH2SiH2* + 2.5 H2(g)", "its_energy_eV": {"covered": {"rev-vdW-DF2": -0.94, "r²SCAN+rVV10": -1.03, "optB88-vdW": -0.97, "RPBE": 0.08, "range": "1.11 eV, 147% of their mean size (0.09 eV without RPBE)", "signs": "differ, but only by RPBE's"}, "clean": {"rev-vdW-DF2": -2.2, "r²SCAN+rVV10": -2.51, "optB88-vdW": -2.0, "RPBE": -0.97}}, "rise_from_the_clean_face_eV": {"rev-vdW-DF2": 1.26, "r²SCAN+rVV10": 1.49, "optB88-vdW": 1.03, "RPBE": 1.05, "range": "0.46 eV, 38% of their mean size (0.46 eV without RPBE)", "signs": "agree"}, "in_rev-vdW-DF2": {"bonded": "Si to 1 Si", "bonded_on_the_clean_face": "Si to 2 Ir; Si to 1 Ir and 1 Si; H to 1 Si", "bonds_to_the_slab_Å": {"Si1–Si(l)": [2.35]}, "own_bonds_Å": {"Si1–H2": 1.5, "Si1–H3": 1.5, "Si1–Si4": 2.36, "Si4–H5": 1.5, "Si4–H6": 1.5, "Si4–Si7": 2.36, "Si7–H8": 1.5, "Si7–H9": 1.5, "Si7–H10": 1.5}, "bader_charge_e": 0.07, "bader_charges_e": {"Si1": 1.32, "Si4": 1.31, "Si7": 1.94}, "work_function_eV": {"the_layer_alone": 4.72, "with_it": 4.65}, "wavenumbers_cm-1": "40 53 74 81 95 138 144 262 356 383 394 452 488 504 595 640 655 689 833 875 892 897 909 2071 2090 2111 2117 2128 2138 2143", "structure_Å": "Si1 0.00 0.00 3.04; H2 -0.63 1.33 2.73; H3 -0.97 -0.77 3.88; Si4 1.99 0.24 4.27; H5 2.49 1.64 4.16; H6 1.66 -0.01 5.71; Si7 3.63 -1.31 3.59; H8 3.03 -2.28 2.62; H9 4.80 -0.64 2.94; H10 4.12 -2.09 4.77; Si(l) 0.01 -1.19 1.00"}, "doubts": ["Some of these results are doubtful; see the notes after them."], "notes_on_the_results": {"doubts": ["In rev-vdW-DF2 1 of 4 starts of SiH3SiH2SiH2* on the clean face didn't stay as they were. The lowest of those became SiH2SiH2* + SiH3*, 0.82 eV below the given state, which may be short-lived."]}, "run_times": ["a search for a fragment's layers with the learned potential PET-MAD (132 atoms): 5,184 s on 16 vCPUs (AMD EPYC).", "anneals by molecular dynamics, and relaxations with a learned potential, and not DFT (108 atoms): 85 s on one shared H100.", "relaxations with a learned potential, and not DFT, 2 runs (108 to 118 atoms): 2 to 21 s each on one shared H100.", "rev-vdW-DF2 relaxation of a slab in our DFT code, 10 runs (108 to 118 atoms): 117 to 986 s each on 16 vCPUs (AMD EPYC, Intel Xeon).", "rev-vdW-DF2 single point on a slab in our DFT code, with a search for lower electronic states, 4 runs (108 to 118 atoms): 28 to 1,047 s each on 16 vCPUs (AMD EPYC, Intel Xeon).", "a search for a fragment's poses with the learned potential PET-MAD (118 atoms): 529 s on 16 vCPUs (Intel Xeon).", "r²SCAN+rVV10 single point on a slab in our DFT code, with a search for lower electronic states, 2 runs (108 to 118 atoms): 169 to 190 s each on 16 vCPUs (AMD EPYC).", "optB88-vdW single point on a slab in our DFT code, with a search for lower electronic states, 2 runs (108 to 118 atoms): 48 to 82 s each on 16 vCPUs (AMD EPYC, Intel Xeon).", "RPBE single point on a slab in our DFT code, with a search for lower electronic states, 2 runs (108 to 118 atoms): 29 s each on 16 vCPUs (AMD EPYC).", "rev-vdW-DF2 force constants of an adsorbate by finite differences in our DFT code, 2 runs (118 atoms): 1,056 to 1,178 s each on 16 vCPUs (Intel Xeon)."]}